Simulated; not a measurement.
{"formula": "CaY6Te8", "space_group": "Fm-3m", "property": "electric field gradients and quadrupole couplings", "method": {"name": "r²SCAN+rVV10", "program": "dft", "known_error": "In our tests on 74 crystals, 83 quadrupole couplings of various elements lay typically 10% from the measured ones, and within 25% four times in five, though small ones can be far off."}, "notes": ["The gradients are for atoms at rest. Vzz is the tensor's principal value of largest size. A site's number counts its element's sites in the structure's order.", "Spin–orbit coupling is left out, which can move the gradients at and beside Te. In our tests it moved some heavy elements' by next to nothing, and Bi's in Bi₂Se₃ by over half."], "caution": "Some of these results are doubtful; see the notes after them.", "structure": {"cell": {"a": 12.264}, "sites": [["Ca", "4a", 0, 0, 0], ["Y", "24d", 0, 0.25, 0.25], ["Te", "8c", 0.25, 0.25, 0.25], ["Te", "24e", 0.2565, 0, 0]], "relaxed_in": "r²SCAN+rVV10", "starting_structure": "a calculated one from the Alexandria database"}, "values": {"sites": {"Ca": {"Vzz_1e21_V_per_m2": 0.0}, "Y": {"Vzz_1e21_V_per_m2": -0.87, "asymmetry": 0.76}, "Te1": {"Vzz_1e21_V_per_m2": 0.0}, "Te2": {"Vzz_1e21_V_per_m2": -7.97, "asymmetry": 0.0, "Vzz_axis": "along ⟨100⟩ (towards a neighbouring Ca)"}}}, "ground_state": {"method": "r²SCAN+rVV10", "program": "dft", "energy_above_hull_meV_per_atom": 24, "magnetic_order": "none"}, "notes_on_the_results": {"notes": ["By Löwdin's projections, Te2's p orbital along the axis of Vzz holds 1.61 electrons, and the two across it 1.53 each on average. These counts move charge from anions to cations, so they compare only between sites with like neighbours, and to about 0.03 electron. In our tests an imbalance of under 0.2 electron followed the gradient poorly.", "At Y, a coarser mesh of k-points may change the gradient by up to a quarter, or by 0.04 × 10²¹ V/m² where it is small."]}, "run_times": {"this_property": ["r²SCAN+rVV10 single point with electric field gradients (15 atoms, 432 k-points): 14 s on 16 vCPUs (AMD EPYC).", "r²SCAN+rVV10 single point with electric field gradients (15 atoms, 6×6×6 k-mesh): 28 s on 4 vCPUs (AMD EPYC).", "r²SCAN+rVV10 single point (15 atoms, 6×6×6 k-mesh): 37 s on 4 vCPUs (AMD EPYC).", "Together these used 8.1 vCPU-minutes."]}}